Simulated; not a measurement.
{"formula": "MnTiV2O6", "space_group": "P1", "property": "magnetocrystalline anisotropy and orbital moments", "method": {"name": "r²SCAN with spin–orbit coupling, in the projected form, by second variation, without the spins' canting", "program": "dft", "known_error": "Our tests hardly cover such a crystal, and so don't give its error. r²SCAN has no unique form for spins that can tilt. On 60 random magnets with small cells, in the DFT code but with older PAW data and coarser k-meshes, the spin–orbit part in its multicollinear form, which we trust less, differed from the projected form's by a median of 21%, and had the other sign for 6."}, "notes": ["In the calculated order, spins are opposed in all of the Mn–V2 pairs at 2.93 Å and in all of the Mn–V1 pairs at 2.99 Å. An element's sites are numbered as they come in the structure. The real crystal's pattern can be another.", "The remaining notes are on the crystal's structure and ground state.", "In our tests on oxides, the gap in r²SCAN with a U missed measured ones by 0.5 eV on average, and was about as often too wide as too narrow.", "r²SCAN+U can choose the wrong magnetic order, or give one to a crystal that really has none.", "With a U, an order of the d orbitals can distort a crystal far more than it really does."], "caution": "Some of these results are doubtful; see the notes after them.", "structure": {"cell": {"a": 5.09, "b": 5.098, "c": 5.462, "alpha": 89.73, "beta": 62.58, "gamma": 60.58}, "sites": [["Mn", "1a", 0, 0, 0], ["Ti", "1a", 0.9942, 0.5055, 0.5253], ["V", "1a", 0.5825, 0.707, 0.1324], ["V", "1a", 0.5826, 0.203, 0.6313], ["O", "1a", 0.0756, 0.5893, 0.8379], ["O", "1a", 0.0921, 0.7953, 0.3506], ["O", "1a", 0.4466, 0.1263, 0.3555], ["O", "1a", 0.5, 0.9173, 0.8358], ["O", "1a", 0.7552, 0.329, 0.8288], ["O", "1a", 0.7656, 0.4395, 0.3548]], "relaxed_in": "r²SCAN+U (U = 1.7 eV on Mn, 1.4 eV on Ti and 1 eV on V)", "starting_structure": "a calculated one from the Alexandria database"}, "values": {"anisotropy_constant_MJ_per_m3": 0.048, "anisotropy_energy_meV_per_magnetic_atom": 0.01, "easy_axis": "[1 0.20 −0.26]", "hard_axis": "[−0.86 1 0.75]", "direction_is_clear_of_the_known_error": false, "spin_magnetisation_T": 0.11, "orbital_moments_μB": {"spins along [1 0.20 −0.26]": {"V1": -0.034, "V2": -0.032}, "spins along [0.34 −0.76 1]": {"V1": -0.034, "V2": -0.033}}}, "ground_state": {"method": "r²SCAN+U", "program": "dft", "energy_above_hull_meV_per_atom": 29, "magnetic_order": "ferrimagnetic"}, "notes_on_the_results": {"notes": ["These values may be far off, even in sign, since it is an insulator whose V has 2 of one spin's d orbitals, and none of the other's, over 80% full.", "Spin–orbit coupling is added to the collinear state by second variation. In r²SCAN the spin moments within atomic spheres are Mn 4.00, V1 −1.53, V2 −1.38, O6 0.03, O4 0.05 μB. This calculation leaves out the U, so its moments and gap differ from the ground state's. The magnetic atoms are taken to be those of Mn, V1 and V2. Without spin–orbit coupling, and on a rough k-mesh, the gap is about 0.5 eV.", "The easiest direction comes out as [1 0.20 −0.26]. Spins along [0.34 −0.76 1] cost 0.0104 meV per magnetic atom more, and along [−0.86 1 0.75], the hardest, 0.0645. The barrier between the first two is K = 0.048 MJ/m³, to within about 0.004 from the k-points and their smearing. K is less than semilocal functionals usually miss by in an insulator, so which direction is easier isn't settled.", "In meV per magnetic atom, the energy along [0.34 −0.76 1] less that along [1 0.20 −0.26] is made of +0.0102 from spin–orbit coupling in second variation and +0.0002 from the dipolar fields between the atoms (without a sample's shape). Half the change in each element's spin–orbit energy is Mn −0.0004, Ti −0.0006, V +0.0107, O +0.0005. That splits what two elements cause together equally between them, and would add up to the first part if second order were exact.", "Orbital moments are means over a site's atoms, projected on orthogonalised (Löwdin) atomic orbitals, in second variation, and positive where parallel to the atom's spin.", "The anisotropy field 2|K|/M would be 1.08 T and the hardness 2.20, but no field, magnetic hardness or energy product is given as a value, since K's sign isn't settled.", "The dipolar part is summed over the spin density of the run without spin–orbit coupling. It leaves out each atom's field on itself, taking an atom to be all the points that lie nearest to it.", "In its projected form, r²SCAN sees the spin density only along the direction that is being tested, so a tilt of the spins away from that direction has no exchange field. Symmetry lets the spins cant when they lie along some of these directions. The projected form leaves out the energy of that canting, which can exceed the whole anisotropy, and reverse its sign. Second variation in the multicollinear form, which includes canting but can also give an ion a false anisotropy, above all one of spin ½, would make the whole energy along [0.34 −0.76 1] less that along [1 0.20 −0.26] +0.0130 meV per magnetic atom, in place of +0.0104, and [1 −0.26 −0.28] the easiest direction.", "The finest k-mesh has 1,440 points, with a smearing of 0.05 eV. The directions are compared by their free energies at that smearing. The PAW data and the cutoff, of 594 eV, are the defaults of the DFT code.", "The anisotropy is for 0 K, and includes the dipolar energy. We haven't tested the orbital moments against measurements. The anisotropy belongs to the distorted crystal, and can be quite different in space group R3, with which the relaxation began.", "The remaining notes are on the crystal's structure and ground state.", "The crystal's relaxation began in space group R3 with 10 atoms in the primitive cell, and didn't keep that symmetry."]}, "run_times": {"this_property": ["r²SCAN single point (10 atoms, 180 k-points, spin-polarised): 54 s on 4 vCPUs (Intel Xeon).", "NumPy and SciPy, dipolar sum over the spin density: 5 s on 4 vCPUs (Intel Xeon).", "r²SCAN single point with force-theorem magnetic anisotropy, continued from the converged state, 2 runs (10 atoms, 180 k-points, 1,440-point k-mesh for the non-self-consistent bands, spin-polarised): 8.0 to 8.7 min each on 4 vCPUs (Intel Xeon).", "Together these used 70 vCPU-minutes."]}}